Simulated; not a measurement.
{"formula": "Rh2In2Ga", "space_group": "P4/mbm", "property": "optical response and colour of a metal", "method": {"name": "r²SCAN", "program": "dft", "known_error": "In our tests on 21 metals, its reflectance near 633 nm missed the measured one by 4 percentage points in the median, but by 19 to 28 in copper, TiN and AuAl₂, and in an earlier test by 38 in VN."}, "notes": ["The spectrum is that of independent particles, without local fields or spin–orbit coupling. The free electrons' damping isn't calculated, but taken as 0.1 eV. The transitions between bands are smeared by 0.1 eV, and their lifetimes, which would smooth peaks and dips, are left out.", "A reflectance is a flat surface's at normal incidence, and the colour is that of its mirror reflection in daylight. They and ε are means over polarisations. The film is free-standing and has that mean ε, and the sunlight is AM1.5G. The sphere is far smaller than the wavelength, and a value for a range is a mean over photon energy. The dip is the lowest clear local minimum from 390 to 750 nm, and its place is only rough.", "The lowest plasmon is taken as the first energy at which ε₁ rises through zero with an ε₂ under 2, or under 5 if that zero is sharp. The strongest peak of energy loss can lie far higher. Over 8 eV ε₁ often grazes zero, so the plasmon can be many eV wide, and another zero could have counted. Its energy hasn't been tested against measurement."], "values": {"unscreened_plasma_energy_of_free_electrons_eV": 4.38, "least_unscreened_plasma_energy_over_polarisations_eV": 3.72, "polarisation_of_plasmon_and_onset": "along c", "lowest_plasmon_eV": 13.14, "interband_onset_eV": null, "reflectance_percent": {"450 nm": 38, "550 nm": 44, "633 nm": 50, "650 nm": 50}, "permittivity_at_633_nm": {"ε1": 2.3, "ε2": 17}, "dip_in_reflectance": {"wavelength_nm": 400, "reflectance_percent": 36}, "interband_ε2": {"0.5 eV": 34, "0.75 eV": 19, "1 eV": 8.2, "1.25 eV": 7.3, "1.5 eV": 13, "2 eV": 16, "3 eV": 9.8, "5 eV": 12}, "colour_CIELAB": {"L*": 73, "a*": 2, "b*": 8, "C*": 8}, "sunlight_absorbed_by_an_opaque_piece_percent": 49, "daylight_through_a_10_nm_film_percent": 32, "width_of_hyperbolic_range_eV": 0.0, "absorption_of_a_small_sphere_in_water_um2_per_um3": {"400 to 700 nm": 17, "700 to 1350 nm": 8.1}, "mean_interband_ε2_from_800_to_2500_nm": 14}, "structure": {"cell": {"a": 6.511, "c": 4.111}, "sites": [["Rh", "4g", 0.1538, 0.6538, 0], ["In", "4h", 0.3427, 0.8427, 0.5], ["Ga", "2a", 0, 0, 0]], "relaxed_in": "r²SCAN", "starting_structure": "a calculated one from the Alexandria database"}, "ground_state": {"method": "r²SCAN", "program": "dft", "energy_above_hull_meV_per_atom": 68, "magnetic_order": "none"}, "notes_on_the_results": {"notes": ["The free electrons' plasma energy is 4.38 eV (3.7 across c and 5.5 along c). The plasmon is given for light polarised along c, where the crystal conducts best. That polarisation's ε₁ first rises through zero at 2.28 eV, but with an ε₂ of 9.7 that is too damped to count as a plasmon. The lowest zero that is sharp, or has little loss, is the plasmon at 13.14 eV.", "Up to 8 eV, the mean ε₂ of the transitions between bands has local peaks of 17 at 1.8 eV, 13 at 3.6 eV and 13 at 4.7 eV. For light polarised along c, the ε₂ of the transitions between bands is already over 1 at 0.3 eV, the lowest energy that is looked at, so no onset is given. A clear window, in which it stays under 1 just above the plasmon, is looked for only where the plasmon lies under 5 eV.", "At 633 nm, by axis, ε is 5.3 + 19i across c and −3.6 + 12i along c. Depending on the polarisation, it reflects 49% across c and 53% along c, a contrast of 4 points.", "Between 0.5 and 5 eV, a small sphere of it in water absorbs with its most prominent peak at 1.11 eV, where its cross-section for each volume is 11 μm² per μm³ and ε is −2.3 + 7.5i for the polarisation that absorbs most. By 5 eV that cross-section has risen further, to 42. The sphere's plasmon needs ε₁ near −3.5 and a small ε₂.", "From 1.16 eV to 2.27 eV, ε₁ is negative for one polarisation and positive for another, and that is the widest of several such stretches. But to count as hyperbolic it has to be larger in size than ε₂ in both, and no such range is 0.05 eV wide. Within that stretch it comes nearest at 1.29 eV, where ε is 6.5 + 8.1i across c and −8.3 + 10i along c."]}, "run_times": {"this_property": ["r²SCAN single point with independent-particle optics (10 atoms, 350 k-points, 175-point k-mesh for the optics, 147 bands, k·p interpolation between the k-points): 79 s on 4 vCPUs (Intel Xeon)."]}}